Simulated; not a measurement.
{"formula": "YbAu4", "space_group": "I4/m", "property": "magnetic ground state among collinear orders", "method": {"name": "r²SCAN", "program": "dft", "known_error": "On compounds of Ce, Yb and the actinides in our tests, it told rightly whether a magnet has a net moment or is an antiferromagnet in 29 of 41, and gave moments to 30 of 43 that have no magnetic order."}, "notes": ["The moments are spins alone, and a site's is that within a sphere whose radius is about 0.4 of its atom's shortest bond.", "The values with spin–orbit coupling rest on a further run, with no atom moved and the spins started along c. All the others leave it out.", "r²SCAN binds trivalent Yb too weakly, by about 0.6 eV for each Yb atom beyond its usual error, and divalent YbCl₂ by 0.4, in our tests against measurement. It also puts Yb's filled 4f levels too high, which narrows the gap of a compound of divalent Yb or closes it."], "caution": "Some of these results are doubtful; see the notes after them.", "structure": {"cell": {"a": 6.684, "c": 4.267}, "sites": [["Yb", "2a", 0, 0, 0], ["Au", "8h", 0.1981, 0.4064, 0]], "relaxed_in": "r²SCAN", "starting_structure": "a measured one from the Crystallography Open Database"}, "values": {"magnetic_order": "antiferromagnetic", "kind_of_order_is_decided_in_this_method": true, "net_moment_μB_per_formula_unit": 0.0, "site_moments_μB": {"Yb": [0.35, -0.35]}, "with_spin_orbit": {"sizes_of_spin_moments_μB": {"Yb": 0.21}}, "without_it_on_the_same_k_points": {"sizes_of_spin_moments_μB": {"Yb": 0.34}}, "list_of_orders": [{"order": "the ground state's order (spins opposed in all of the Yb–Yb pairs at 4.27 Å, half at 5.19 Å and half at 6.68 Å)", "energy_meV_per_magnetic_atom": -14.7}, {"order": "spins opposed in none of the Yb–Yb pairs at 4.27 Å, half at 5.19 Å and all at 6.68 Å", "energy_meV_per_magnetic_atom": -12.9}, {"order": "parallel spins", "energy_meV_per_magnetic_atom": 0}, {"order": "spins opposed in all of the Yb–Yb pairs at 4.27 Å, half at 5.19 Å and all at 6.68 Å", "energy_meV_per_magnetic_atom": 0.1}]}, "ground_state": {"method": "r²SCAN", "program": "dft", "energy_above_hull_meV_per_atom": 1}, "notes_on_the_results": {"notes": ["By their coarse meshes of k-points, the list's energies can be several meV off.", "Its volume ends 5% larger than in the measured structure from which it began, which is beyond the usual error.", "Spins are opposed in all of the Yb–Yb pairs at 4.27 Å and in half at 5.19 Å. The spins form alternating (101) layers, 3.6 Å apart. DFT often gives a metal weak moments that the real one lacks, so this one's may not be real.", "This is the lowest state found from six collinear starts. The list's distances and energies, per Yb, are from rougher runs with fewer k-points, on the structure relaxed from parallel spins. With the full k-points, and relaxed only where that promised a gain, this state lies 11.8 meV per Yb below parallel spins. Relaxing this order promised next to no gain, so its structure is the one to which the parallel start relaxed. The list leaves out further states, from +0.2 up.", "Spin–orbit coupling takes the ground state's density of states at the Fermi level from 0.95 to 1.65 per eV per atom. So large a change may come from a sharp peak, and is then unreliable."]}}